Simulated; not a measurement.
{"formula": "Cs4HfSe4", "space_group": "I-42m", "property": "electric field gradients and quadrupole couplings", "method": {"name": "r²SCAN+rVV10", "program": "dft", "known_error": "In our tests on 74 crystals, 83 quadrupole couplings of various elements lay typically 10% from the measured ones, and within 25% four times in five, though small ones can be far off."}, "notes": ["The gradients are for atoms at rest. Vzz is the tensor's principal value of largest size. A coupling is the size of eQVzz/h, for the isotope's tabulated quadrupole moment Q (Stone, IAEA, INDC(NDS)-0833, 2021).", "Spin–orbit coupling is left out, which can move the gradients at and beside Hf. In our tests it moved some heavy elements' by next to nothing, and Bi's in Bi₂Se₃ by over half.", "The remaining notes are on the crystal's structure and ground state.", "The gap in r²SCAN+rVV10 is typically 20 to 30% too narrow, by our tests."], "caution": "The crystal's structure or ground state is in some doubt; see the notes after the results.", "values": {"sites": {"Cs": {"Vzz_1e21_V_per_m2": 5.75, "asymmetry": 0.11, "Vzz_axis": "towards a neighbouring Cs", "isotope": "133Cs", "quadrupole_coupling_size_MHz": 0.477, "highest_NQR_line_MHz": 0.102}, "Hf": {"Vzz_1e21_V_per_m2": -1.23, "asymmetry": 0.0, "isotope": "177Hf", "quadrupole_coupling_size_MHz": 100, "highest_NQR_line_MHz": 21.5}, "Se": {"Vzz_1e21_V_per_m2": 0.34, "asymmetry": 0.78}}}, "structure": {"cell": {"a": 7.24, "c": 14.322}, "sites": [["Cs", "8i", 0.1929, 0.1929, 0.3555], ["Hf", "2a", 0, 0, 0], ["Se", "8i", 0.1986, 0.1986, 0.1029]], "relaxed_in": "r²SCAN+rVV10", "starting_structure": "a calculated one from the Alexandria database"}, "ground_state": {"method": "r²SCAN+rVV10", "program": "dft", "energy_above_hull_meV_per_atom": 29, "magnetic_order": "none"}, "notes_on_the_results": {"notes": ["Among the atoms of Cs, Vzz lies along 4 different directions.", "The remaining notes are on the crystal's structure and ground state.", "The crystal lies 29 meV per atom above another structure of this formula, one built by analogy with a form of Cs₄SiSe₄, in space group P-43n."]}, "run_times": {"this_property": ["r²SCAN+rVV10 single point with electric field gradients (9 atoms, 5×5×5 k-mesh): 50 s on 4 vCPUs (Intel Xeon)."]}}